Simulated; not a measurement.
{"formula": "Rb2AuSbS4", "space_group": "Pbcm", "property": "refractive index and optical absorption", "method": {"name": "r²SCAN+rVV10 by independent particles, moved to HSE06's gap, without excitons, local fields, phonons or spin–orbit coupling", "program": "dft", "known_error": "In our tests on 54 crystals with direct gaps over 1.2 eV, it missed the refractive index measured below the gap by 3% on average, while Abbe numbers were about a quarter too high, and absorption near the edge was often only half the measured."}, "notes": ["Local fields, which are strong in a molecule or a molecular ion, would lower the index most along its bonds, and can halve the birefringence. If p, d or f levels of Au and Sb form a band edge, spin–orbit coupling mixes them, which can brighten a weak or forbidden transition, though not one that parity forbids, and can shrink the spread between polarisations.", "The onsets share the error of HSE06's gap. In our tests on 150 semiconductors to which it gave 1 to 4 eV, HSE06 missed the measured gap by 0.3 eV on average, and was up to about 1 eV too narrow in ionic ones.", "Coordinates of k are in the reciprocal axes of the conventional cell.", "The remaining notes are on the crystal's structure and ground state.", "The gap in r²SCAN+rVV10 is typically 20 to 30% too narrow, by our tests."], "structure": {"cell": {"a": 6.699, "b": 20.055, "c": 7.159}, "sites": [["Rb", "4d", 0.0959, 0.17, 0.25], ["Rb", "4d", 0.3014, 0.488, 0.25], ["Au", "4c", 0.6019, 0.25, 0], ["Sb", "4d", 0.2058, 0.8902, 0.25], ["S", "4d", 0.0997, 0.3373, 0.25], ["S", "4d", 0.1962, 0.0058, 0.25], ["S", "8e", 0.3957, 0.636, 0.0214]], "relaxed_in": "r²SCAN+rVV10", "starting_structure": "a calculated one from the Materials Project"}, "values": {"refractive_index_at_long_wavelengths": 2.15, "electronic_permittivity": 4.61, "refractive_index_at_589_nm": 2.29, "refractive_index_at_589_nm_by_polarisation": {"along a": 2.14, "along b": 2.34, "along c": 2.37}, "birefringence_at_long_wavelengths": 0.182, "birefringence_at_589_nm": 0.233, "abbe_number": null, "onset_of_direct_absorption_at_1_per_μm_eV": 2.52, "onset_above_band_gap_eV": 0.11, "onset_of_direct_absorption_at_10_per_μm_eV": 3.69, "direct_absorption_at_589_nm_per_μm": 0, "efficiency_of_an_ideal_solar_cell_0.5_μm_thick_by_direct_absorption_percent": 11.6}, "ground_state": {"method": "r²SCAN+rVV10", "program": "dft", "energy_above_hull_meV_per_atom": 10, "magnetic_order": "none"}, "notes_on_the_results": {"notes": ["Every transition is moved up by 0.69 eV, which makes the least direct gap 2.48 eV, as in HSE06. The band gap in HSE06 is 2.41 eV, and without phonons nothing is absorbed between the two.", "The transition across r²SCAN+rVV10's least direct gap, at the zone-boundary point k = (0.5, 0, 0), is weak: its Kane energy 2|p|²/m is 0.52 eV, as a mean over polarisations (0.00 along a, 0.00 along b and 1.6 along c). That is summed over the 3 transitions within about 0.03 eV of the lowest. The first transition at that point whose mean Kane energy is 1 eV or more lies 1.32 eV higher.", "Some polarisation reaches 1 per μm at 2.49 eV, and at 3.21 eV all of them do, a spread of 0.72 eV. By axis, it is first reached at 3.05 eV along a, 3.21 eV along b and 2.49 eV along c.", "Up to 9 eV, the mean ε₂, smoothed by 0.1 eV, has peaks of 1.1 at 2.7 eV, 2.0 at 3.9 eV, 5.6 at 5.4 eV and 6.5 at 7.1 eV.", "The mean index rises by 0.2503 from 656 to 486 nm, for an Abbe number of 5.1, which doesn't count, since the crystal absorbs at or near those wavelengths.", "Sunlight (AM1.5G) offers 7.4 mA/cm² above the band gap of 2.41 eV, of which a film 500 nm thick on a mirror, with no reflection at its front, absorbs 6.0 by direct transitions. With only the radiative loss of a perfect absorber with that gap, a film's efficiency would be 11.6%."]}, "run_times": {"this_property": ["HSE06 single point with band energies (32 atoms, 9 k-points, bands at 8 k-points): 39 s on 32 vCPUs (AMD EPYC).", "r²SCAN+rVV10 single point with independent-particle optics (32 atoms, 18 k-points, 320 bands, k·p interpolation between the k-points): 80 s on 16 vCPUs (AMD EPYC).", "r²SCAN+rVV10 single point with independent-particle optics (32 atoms, 18 k-points, 1 k-point for the optics, 60 empty bands): 33 s on 16 vCPUs (AMD EPYC).", "Together these used 51 vCPU-minutes."]}}